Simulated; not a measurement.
{"formula": "InSbSe3", "space_group": "Pnma", "property": "refractive index and optical absorption", "method": {"name": "r²SCAN+rVV10 by independent particles, moved to HSE06's gap, without excitons, local fields, phonons or spin–orbit coupling", "program": "dft", "known_error": "In our tests on 54 crystals with direct gaps over 1.2 eV, it missed the refractive index measured below the gap by 3% on average, while Abbe numbers were about a quarter too high, and absorption near the edge was often only half the measured."}, "notes": ["Local fields would lower the index and the absorption most for light polarised perpendicular to its chains. If p, d or f levels of Sb form a band edge, spin–orbit coupling mixes them, which can brighten a weak or forbidden transition, though not one that parity forbids, and can shrink the spread between polarisations.", "The onsets share the error of HSE06's gap. In our tests on 150 semiconductors to which it gave 1 to 4 eV, HSE06 missed the measured gap by 0.3 eV on average, and was up to about 1 eV too narrow in ionic ones.", "Coordinates of k are in the reciprocal axes of the conventional cell.", "The remaining notes are on the crystal's structure and ground state.", "The gap in r²SCAN+rVV10 is typically 20 to 30% too narrow, by our tests."], "caution": "Some of these results are doubtful; see the notes after them.", "values": {"refractive_index_at_long_wavelengths": 3.3, "electronic_permittivity": 10.9, "refractive_index_at_589_nm": 4.14, "refractive_index_at_589_nm_by_polarisation": {"along a": 3.86, "along b": 4.38, "along c": 4.16}, "birefringence_at_long_wavelengths": 0.193, "birefringence_at_589_nm": 0.513, "abbe_number": null, "onset_of_direct_absorption_at_1_per_μm_eV": 1.79, "onset_above_band_gap_eV": 0.16, "onset_of_direct_absorption_at_10_per_μm_eV": 2.25, "direct_absorption_at_589_nm_per_μm": 6.3, "efficiency_of_an_ideal_solar_cell_0.5_μm_thick_by_direct_absorption_percent": 24.0}, "structure": {"cell": {"a": 9.744, "b": 4, "c": 13.904}, "sites": [["In", "4c", 0.1481, 0.25, 0.0454], ["Sb", "4c", 0.0288, 0.25, 0.6429], ["Se", "4c", 0.0048, 0.25, 0.8811], ["Se", "4c", 0.161, 0.25, 0.4771], ["Se", "4c", 0.3065, 0.25, 0.2069]], "relaxed_in": "r²SCAN+rVV10", "starting_structure": "a calculated one from the Materials Project"}, "ground_state": {"method": "r²SCAN+rVV10", "program": "dft", "energy_above_hull_meV_per_atom": 0, "magnetic_order": "none"}, "notes_on_the_results": {"notes": ["Every transition is moved up by 0.34 eV, which makes the least direct gap 1.78 eV, as in HSE06. The band gap in HSE06 is 1.63 eV, and without phonons nothing is absorbed between the two.", "The transition across r²SCAN+rVV10's least direct gap, at a point near k = (0.28, 0, 0.15), is weak: its Kane energy 2|p|²/m is 0.71 eV, as a mean over polarisations (1.5 along a, 0.00 along b and 0.63 along c). The first transition at that point whose mean Kane energy is 1 eV or more lies 0.62 eV higher.", "Some polarisation reaches 1 per μm at 1.78 eV, and at 1.94 eV all of them do, a spread of 0.15 eV. By axis, it is first reached at 1.78 eV along a, 1.94 eV along b and 1.79 eV along c.", "Up to 9 eV, the mean ε₂, smoothed, has peaks of 19 at 3.8 eV and 6.4 at 6.7 eV.", "Light of 589 nm lies above the direct gap, so the index there is the real part of a complex one, which we haven't tested and which can change fast with the wavelength. The mean index rises by 0.5274 from 656 to 486 nm, for an Abbe number of 6.0, which doesn't count, since the crystal absorbs at or near those wavelengths.", "Sunlight (AM1.5G) offers 24.6 mA/cm² above the band gap of 1.63 eV, of which a film 500 nm thick on a mirror, with no reflection at its front, absorbs 19.7 by direct transitions. With only the radiative loss of a perfect absorber with that gap, a film's efficiency would be 24.0%.", "Spin–orbit coupling, which is left out, narrows the least direct gap by 0.07 eV, and may move the onsets by as much."]}, "run_times": {"this_property": ["HSE06 single point with band energies (20 atoms, 32 k-points, bands at 6 k-points): 43 s on 32 vCPUs (AMD EPYC).", "r²SCAN+rVV10 single point with independent-particle optics, 2 runs (20 atoms, 36 k-points): 56 s (1 k-point for the optics, 31 empty bands) and 17 min (97 empty bands) on 4 vCPUs (AMD EPYC).", "Together these used 96 vCPU-minutes."]}}